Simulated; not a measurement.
{"formula": "Sr2VS4", "space_group": "Pnn2", "property": "magnetic ground state among collinear orders", "method": {"name": "r²SCAN+rVV10", "program": "dft", "known_error": "On insulators without a U in our tests, it told rightly whether a magnet has a net moment or is an antiferromagnet in 124 of 135, missed measured ordered moments by 0.4 μB on average, and gave an order to 9 of 22 that really have none. Its competing phases and elements may have used any of our builds. Put on one zero, their energies agreed within 0.13 meV per atom in nine of ten, but about one magnetic run in fifty ended in another state."}, "notes": ["The moments are spins alone, and a site's is that within a sphere whose radius is about 0.4 of its atom's shortest bond.", "A label such as S2 counts that element's sites, in the structure's order.", "Without a U, the gap in r²SCAN+rVV10 of a compound with moments on an open d shell can be several times too narrow."], "caution": "Some of these results are doubtful; see the notes after them.", "values": {"magnetic_order": "ferromagnetic", "kind_of_order_is_decided_in_this_method": false, "net_moment_μB_per_formula_unit": 1.0, "magnetisation_T": 0.066, "site_moments_μB": {"V": 0.87, "S2": -0.03}, "list_of_orders": [{"order": "spins opposed in half of the V–V pairs at 6.07 Å, half at 6.23 Å and half at 6.66 Å", "energy_meV_per_magnetic_atom": -2.5}, {"order": "parallel spins", "energy_meV_per_magnetic_atom": 0}, {"order": "spins opposed in all of the V–V pairs at 6.07 Å, all at 6.23 Å and none at 6.66 Å", "energy_meV_per_magnetic_atom": 3.3}, {"order": "spins opposed in half of the V–V pairs at 6.07 Å, none at 6.23 Å and half at 6.66 Å", "energy_meV_per_magnetic_atom": 4.0}]}, "structure": {"cell": {"a": 9.695, "b": 10.181, "c": 7.206}, "sites": [["Sr", "2a", 0, 0, 0], ["Sr", "2b", 0, 0.5, 0.449], ["Sr", "4c", 0.2456, 0.1903, 0.527], ["V", "4c", 0.2447, 0.7751, 0.5187], ["S", "4c", 0.0605, 0.784, 0.3365], ["S", "4c", 0.0666, 0.2761, 0.8515], ["S", "4c", 0.2388, 0.5817, 0.6611], ["S", "4c", 0.2403, 0.9313, 0.7353]], "relaxed_in": "r²SCAN+rVV10", "starting_structure": "a calculated one from the Open Quantum Materials Database"}, "ground_state": {"method": "r²SCAN+rVV10", "program": "dft", "energy_above_hull_meV_per_atom": 92}, "notes_on_the_results": {"notes": ["Opposed spins lay about as low or lower in the rougher runs, and that order may not have been relaxed in the structure by which parallel spins then gained, so the kind of order isn't decided.", "By their coarse meshes of k-points, the list's energies can be several meV off.", "The crystal's relaxation began in space group Ama2 with 14 atoms in the primitive cell, and didn't keep that symmetry.", "This is the lowest state found from ten collinear starts. The list's distances and energies, per V, are from rougher runs with fewer k-points, on the structure to which parallel spins first relaxed. With the two compared states relaxed and with the full k-points, the best other state of short period (spins opposed in all of the pairs at 6.07 Å, none at 6.23 Å and all at 6.66 Å) lies 9.4 meV per V higher. An order that turns over less often, as with two layers up and two down, or unevenly, as with one spin in four, lies closer to parallel spins, at +6.3 meV per V with the full k-points, but isn't counted as the best other state. The list leaves out further states, from +4.2 up. In the list, the states at 0 and +4.0 are metals.", "Parallel spins gain 18.5 meV per V by a distortion that changes the crystal's symmetry, to which an opposed order led.", "Another order, which lay 3.3 meV per V above parallel spins in the rougher runs, has no final run on this state's structure. So their lead may be smaller."]}}